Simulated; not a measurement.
{"formula": "Mg2PtSn2", "space_group": "P-1", "property": "optical response and colour of a metal", "method": {"name": "r²SCAN", "program": "dft", "known_error": "In our tests on 21 metals, its reflectance near 633 nm missed the measured one by 4 percentage points in the median, but by 19 to 28 in copper, TiN and AuAl₂, and in an earlier test by 38 in VN."}, "notes": ["The spectrum is that of independent particles, without local fields or spin–orbit coupling. The free electrons' damping isn't calculated, but taken as 0.1 eV. The transitions between bands are smeared by 0.1 eV, and their lifetimes, which would smooth peaks and dips, are left out.", "A reflectance is a flat surface's at normal incidence, and the colour is that of its mirror reflection in daylight. They and ε are means over polarisations. The film is free-standing and has that mean ε, and the sunlight is AM1.5G. The sphere is far smaller than the wavelength, and a value for a range is a mean over photon energy.", "The lowest plasmon is taken as the first energy at which ε₁ rises through zero with an ε₂ under 2, or under 5 if that zero is sharp. The strongest peak of energy loss can lie far higher. Over 8 eV ε₁ often grazes zero, so the plasmon can be many eV wide, and another zero could have counted. Its energy hasn't been tested against measurement.", "The remaining notes are on the crystal's structure and ground state.", "The crystal's structure is within 0.1 Å of space group C2/m.", "r²SCAN puts grey tin, the reference for Sn, about 0.1 eV per atom too far below white tin, the metal (against the real difference in Mehl et al., arXiv:2010.07168). So a metal's formation energy can be about 0.1 eV too high for each Sn atom, as our fit to measured intermetallics also finds, with a wide scatter. That changes its energy above the hull only where elemental Sn is a competing phase."], "structure": {"cell": {"a": 4.21, "b": 5.307, "c": 10.962, "alpha": 89.9, "beta": 79.14, "gamma": 66.6}, "sites": [["Mg", "2i", 0.0318, 0.2787, 0.1521], ["Mg", "2i", 0.3296, 0.1458, 0.6989], ["Pt", "2i", 0.3762, 0.4272, 0.3168], ["Sn", "2i", 0.1127, 0.7279, 0.5479], ["Sn", "2i", 0.3463, 0.6966, 0.1045]], "relaxed_in": "r²SCAN", "starting_structure": "a guess, made by putting other elements into a known structure and scaling its cell"}, "values": {"unscreened_plasma_energy_of_free_electrons_eV": 4.49, "least_unscreened_plasma_energy_over_polarisations_eV": 3.46, "polarisation_of_plasmon_and_onset": "in the direction in which the crystal conducts best", "lowest_plasmon_eV": 14.05, "interband_onset_eV": null, "reflectance_percent": {"450 nm": 54, "550 nm": 52, "633 nm": 53, "650 nm": 53}, "permittivity_at_633_nm": {"ε1": 3.2, "ε2": 19}, "interband_ε2": {"0.5 eV": 64, "0.75 eV": 37, "1 eV": 20, "1.25 eV": 15, "1.5 eV": 15, "2 eV": 19, "3 eV": 16, "5 eV": 6.2}, "colour_CIELAB": {"L*": 77, "a*": 1, "b*": -2, "C*": 2}, "sunlight_absorbed_by_an_opaque_piece_percent": 42, "daylight_through_a_10_nm_film_percent": 23, "width_of_hyperbolic_range_eV": 0.0, "absorption_of_a_small_sphere_in_water_um2_per_um3": {"400 to 700 nm": 14, "700 to 1350 nm": 6.7}, "mean_interband_ε2_from_800_to_2500_nm": 27}, "ground_state": {"method": "r²SCAN", "program": "dft", "energy_above_hull_meV_per_atom": 81, "magnetic_order": "none"}, "notes_on_the_results": {"notes": ["The free electrons' plasma energy is 4.49 eV (5.2 along a, 4.6 perpendicular to the ab plane and 3.5 nearly perpendicular to the ac plane). The plasmon is given for light polarised in the direction in which the crystal conducts best. That polarisation's ε₁ first rises through zero at 2.03 eV, but with an ε₂ of 13 that is too damped to count as a plasmon. The lowest zero that is sharp, or has little loss, is the plasmon at 14.05 eV.", "Up to 8 eV, the mean ε₂ of the transitions between bands has a local peak of 20 at 2.4 eV. For light polarised in the direction in which the crystal conducts best, the ε₂ of the transitions between bands is already over 1 at 0.3 eV, the lowest energy that is looked at, so no onset is given. A clear window, in which it stays under 1 just above the plasmon, is looked for only where the plasmon lies under 5 eV.", "At 633 nm, by axis, ε is −4.1 + 19i at 37° from c, −0.65 + 13i along a and 14 + 24i at 39° from b. Depending on the polarisation, the reflectance runs from 48 to 58%, a contrast of 9 points by the unrounded values.", "The absorption of a small sphere of it in water has no strong, clear peak between 0.5 and 5 eV, but rises to 85 μm² per μm³ by 5 eV. The sphere's plasmon needs ε₁ near −3.5 and a small ε₂.", "From 1.09 eV to 2.86 eV, ε₁ is negative for one polarisation and positive for another. But to count as hyperbolic it has to be larger in size than ε₂ in both, and no such range is 0.05 eV wide. Within that stretch it comes nearest at 1.36 eV, where ε is −8.3 + 15i at 7° from a and 7.6 + 13i at 34° from b."]}, "run_times": {"this_property": ["r²SCAN single point with independent-particle optics (10 atoms, 280 k-points, 141 bands, k·p interpolation between the k-points): 69 s on 16 vCPUs (AMD EPYC)."]}}